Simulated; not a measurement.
{"material": "amorphous Si₀.₇Tm₀.₃O₁.₈₅ on GaN", "family": "amorphous insulators on GaN and silicon carbide", "design": {"channel": "GaN", "host": "Si", "guest": "Tm", "share": 0.3, "nitrogen": 0}, "what": "one cell of amorphous Si₀.₇Tm₀.₃O₁.₈₅", "formula": "Tm12O74Si28", "method": "Quenched from the melt with the learned potential PET-MAD, which also gave the vibrations, and relaxed with its cell in r²SCAN (our DFT code). The gap with vibrations is from one snapshot, so its difference from the gap at rest is noisy. A gap is at Γ. It passes over one filled level for every 20 anions, and up to as many empty ones that are spread over fewer than ten atoms. The optical permittivity is from r²SCAN in VASP.", "check_against_measurements": {"summary": "Barriers for holes were compared with 18 photoemission values from three groups, mostly of simple oxides on GaN. A change of insulator within one group's values was 0.63 eV off, against 1.03 eV for predicting no change, but among the metal oxides alone it was hardly better than predicting no change. Barriers for electrons failed the same check (1.6 eV off, no better than no change), and oxynitrides, the interface's own dipole and the other properties are unchecked.", "properties": {"barrier for holes": {"bar": "missed, with an error in a change of 0.63 eV, where 0.5 was allowed and predicting no change gives 1.03", "least_change_taken_as_resolved": "0.65 eV"}}, "failed": {"barrier for electrons": "an error in a change of 1.63 eV, against a bar of 0.50 and 1.60 for predicting no change"}}, "known_limit": "Against 12 measured cases on GaN and SiC, ten of this method's conduction edges were within about 0.8 eV, as often high as low. MgO's was about 3 eV too low, and that of an oxide of Al and Ti 1.5 eV too high. So a change in the barrier for electrons between insulators was no better than predicting none. Where our DFT code holds a lanthanide's 4f shell in the core, it uses pslibrary's PAW files with an added f projector. That projector was set by agreement with VASP, so a repeat in VASP isn't wholly independent.", "caveats": ["The learned potential treated Tm as Lu. DFT has Tm with its 4f shell in the core, so the edges leave out any 4f levels.", "By our own rule, a cell is partly crystallised if its cations' strongest Bragg peak is over half a perfect crystal's. Glassy ones have 0.15 to 0.4 of it, and some lie between.", "The hybrid's gaps of these glasses can miss those of real films by about 2 eV either way. Silica's is 9.9 eV against a measured 8.9 (Afanas'ev and Stesmans, 2000), and MgO's barriers on GaN are 2.3 eV for holes and 0.1 for electrons, against a measured 1.2 and 2.8 (Supardan and colleagues, 2019)."], "quench_ps": 14.1, "partly_crystallised": false, "density_g_cm3": 3.955, "optical_permittivity_zz": 2.498, "gap_ev": {"r2scan": 5.082, "hse06": 6.173, "dielectric_dependent_pbe0": 8.401, "dielectric_dependent_pbe0_with_vibrations": 8.14}, "cations": {"Si": {"anions_around": 4.0, "median_bond_angstrom": 1.623}, "Tm": {"anions_around": 5.917, "median_bond_angstrom": 2.233}}, "largest_force_left_ev_angstrom": 0.039, "structure_from_learned_potential": {"lattice_angstrom": [[11.938, 0.0, 0.0], [0.0, 11.938, 0.0], [0.0, 0.0, 11.938]], "sites_fractional": [["Si", 0.7675, 0.4308, 0.3335], ["O", 0.5013, 0.9682, 0.0513], ["O", 0.6372, 0.6364, 0.2183], ["O", 0.2002, 0.0591, 0.447], ["O", 0.0405, 0.1098, 0.3022], ["O", 0.2735, 0.0705, 0.9122], ["Si", 0.2245, 0.3807, 0.3749], ["Si", 0.6324, 0.6301, 0.3549], ["O", 0.9876, 0.6223, 0.6992], ["Tm", 0.9152, 0.925, 0.5878], ["O", 0.1234, 0.4275, 0.9897], ["O", 0.9488, 0.2969, 0.9379], ["Tm", 0.2365, 0.1031, 0.7419], ["Tm", 0.4844, 0.6719, 0.8138], ["O", 0.1477, 0.2165, 0.0036], ["O", 0.7709, 0.2298, 0.0535], ["O", 0.6345, 0.5651, 0.8266], ["Tm", 0.242, 0.785, 0.2195], ["O", 0.7238, 0.9195, 0.5579], ["O", 0.6474, 0.7261, 0.6554], ["Si", 0.6037, 0.904, 0.9873], ["Si", 0.0559, 0.3126, 0.0193], ["O", 0.5589, 0.1759, 0.2393], ["O", 0.3275, 0.6074, 0.4925], ["Si", 0.8131, 0.2772, 0.9377], ["Si", 0.3083, 0.6911, 0.9782], ["O", 0.3316, 0.656, 0.2798], ["O", 0.9351, 0.9407, 0.1938], ["O", 0.78, 0.1851, 0.8411], ["O", 0.7325, 0.5458, 0.3954], ["O", 0.8367, 0.7519, 0.5529], ["O", 0.9023, 0.4242, 0.3121], ["O", 0.0601, 0.2251, 0.4932], ["O", 0.9907, 0.5631, 0.4866], ["Si", 0.6699, 0.1066, 0.838], ["Tm", 0.7784, 0.6371, 0.7362], ["O", 0.7988, 0.5894, 0.0697], ["O", 0.8247, 0.503, 0.6377], ["O", 0.0829, 0.8043, 0.7897], ["Si", 0.0797, 0.7239, 0.6811], ["Si", 0.3791, 0.573, 0.3711], ["O", 0.8284, 0.7264, 0.8903], ["Tm", 0.8473, 0.9017, 0.9568], ["O", 0.0135, 0.3245, 0.1495], ["O", 0.1973, 0.6629, 0.6568], ["O", 0.3741, 0.2534, 0.9811], ["Si", 0.4595, 0.2584, 0.8755], ["Si", 0.0261, 0.93, 0.8081], ["O", 0.3465, 0.9588, 0.7295], ["O", 0.8925, 0.9172, 0.7679], ["Si", 0.2732, 0.1649, 0.0128], ["Si", 0.3966, 0.8901, 0.6245], ["Si", 0.1091, 0.3174, 0.581], ["Tm", 0.3526, 0.3702, 0.6473], ["O", 0.4496, 0.3221, 0.5257], ["Si", 0.6282, 0.4566, 0.9082], ["O", 0.6458, 0.745, 0.4272], ["O", 0.6314, 0.1115, 0.504], ["Tm", 0.4415, 0.0519, 0.2047], ["Si", 0.3157, 0.995, 0.4108], ["Si", 0.7032, 0.7811, 0.5458], ["O", 0.4132, 0.6101, 0.9656], ["Si", 0.0878, 0.5505, 0.0313], ["O", 0.0197, 0.4007, 0.6341], ["O", 0.2183, 0.249, 0.3424], ["O", 0.9327, 0.7681, 0.0719], ["O", 0.1191, 0.4383, 0.3161], ["O", 0.3865, 0.2375, 0.7638], ["O", 0.7198, 0.4336, 0.203], ["O", 0.0165, 0.9588, 0.9375], ["O", 0.1896, 0.2627, 0.6737], ["O", 0.3005, 0.1103, 0.1299], ["O", 0.3127, 0.9275, 0.2924], ["O", 0.5239, 0.3783, 0.8676], ["O", 0.384, 0.5476, 0.6984], ["O", 0.0306, 0.5426, 0.1562], ["Si", 0.9462, 0.8047, 0.2051], ["O", 0.5137, 0.5722, 0.3846], ["O", 0.749, 0.3934, 0.9021], ["Tm", 0.3679, 0.9144, 0.919], ["Tm", 0.7243, 0.2179, 0.2178], ["O", 0.5564, 0.1632, 0.885], ["O", 0.5339, 0.8362, 0.8884], ["O", 0.2065, 0.3915, 0.5121], ["O", 0.9397, 0.9495, 0.4166], ["O", 0.1931, 0.6347, 0.0306], ["O", 0.7094, 0.3181, 0.3763], ["O", 0.6043, 0.4986, 0.0354], ["O", 0.0822, 0.0162, 0.7185], ["O", 0.8202, 0.0993, 0.2913], ["O", 0.5196, 0.9346, 0.5972], ["O", 0.861, 0.7412, 0.2852], ["Si", 0.6281, 0.0146, 0.5909], ["Si", 0.9293, 0.0257, 0.3041], ["O", 0.4024, 0.7546, 0.6487], ["O", 0.0694, 0.7752, 0.2606], ["O", 0.6568, 0.0602, 0.7139], ["O", 0.3107, 0.7548, 0.8571], ["Si", 0.8819, 0.6642, 0.9968], ["O", 0.7005, 0.8436, 0.0535], ["Si", 0.6868, 0.5454, 0.1304], ["Si", 0.3248, 0.6424, 0.6218], ["Tm", 0.5402, 0.2254, 0.4183], ["Si", 0.0127, 0.4314, 0.2346], ["O", 0.0463, 0.8014, 0.5736], ["O", 0.6891, 0.9984, 0.92], ["O", 0.9874, 0.5926, 0.9516], ["O", 0.3245, 0.904, 0.5118], ["Si", 0.9535, 0.5182, 0.607], ["O", 0.3387, 0.4438, 0.3438], ["O", 0.4168, 0.0816, 0.3907], ["Tm", 0.9676, 0.7205, 0.4236], ["Si", 0.1268, 0.1587, 0.3919], ["O", 0.3151, 0.8042, 0.0597]]}, "structure_after_r2scan": {"lattice_angstrom": [[11.747, -0.375, 0.092], [-0.375, 12.098, -0.355], [0.092, -0.355, 11.832]], "sites_fractional": [["Si", 0.7603, 0.4366, 0.3328], ["O", 0.496, 0.983, 0.0461], ["O", 0.6389, 0.6333, 0.2166], ["O", 0.2002, 0.0613, 0.466], ["O", 0.0507, 0.1094, 0.3066], ["O", 0.2628, 0.0706, 0.8942], ["Si", 0.2259, 0.3755, 0.3822], ["Si", 0.6326, 0.6329, 0.3542], ["O", 0.9842, 0.6262, 0.7044], ["Tm", 0.9272, 0.9256, 0.5929], ["O", 0.1352, 0.4284, 0.9894], ["O", 0.95, 0.3089, 0.9225], ["Tm", 0.238, 0.1006, 0.7213], ["Tm", 0.4947, 0.6825, 0.7992], ["O", 0.1389, 0.2165, 0.9928], ["O", 0.7647, 0.2509, 0.0415], ["O", 0.6344, 0.5675, 0.8195], ["Tm", 0.2385, 0.7751, 0.2127], ["O", 0.7299, 0.9187, 0.5704], ["O", 0.6419, 0.7285, 0.6635], ["Si", 0.5981, 0.9172, 0.9842], ["Si", 0.0553, 0.3154, 0.0089], ["O", 0.5601, 0.1722, 0.2441], ["O", 0.3143, 0.6122, 0.4812], ["Si", 0.8108, 0.2905, 0.9235], ["Si", 0.3236, 0.6986, 0.977], ["O", 0.3377, 0.6598, 0.2721], ["O", 0.9331, 0.9354, 0.2094], ["O", 0.778, 0.1905, 0.8273], ["O", 0.7301, 0.5531, 0.3974], ["O", 0.8329, 0.7468, 0.5584], ["O", 0.8952, 0.4397, 0.2995], ["O", 0.0637, 0.2245, 0.5066], ["O", 0.9903, 0.5452, 0.4939], ["Si", 0.6682, 0.1067, 0.8442], ["Tm", 0.7858, 0.6453, 0.7319], ["O", 0.8072, 0.5719, 0.0784], ["O", 0.8211, 0.4955, 0.647], ["O", 0.0943, 0.8131, 0.7886], ["Si", 0.0829, 0.7256, 0.6801], ["Si", 0.3748, 0.577, 0.3614], ["O", 0.8342, 0.7077, 0.9033], ["Tm", 0.8447, 0.8877, 0.9678], ["O", 0.0052, 0.3258, 0.1389], ["O", 0.1944, 0.6582, 0.6575], ["O", 0.3658, 0.259, 0.9657], ["Si", 0.4603, 0.252, 0.8646], ["Si", 0.0233, 0.9261, 0.8128], ["O", 0.3458, 0.9573, 0.7191], ["O", 0.8888, 0.8909, 0.7758], ["Si", 0.2636, 0.1662, 0.9989], ["Si", 0.3941, 0.8866, 0.6114], ["Si", 0.1158, 0.3228, 0.5947], ["Tm", 0.3702, 0.3697, 0.6568], ["O", 0.4537, 0.3224, 0.521], ["Si", 0.6275, 0.4594, 0.8936], ["O", 0.6433, 0.7479, 0.4322], ["O", 0.6468, 0.1132, 0.5204], ["Tm", 0.426, 0.0569, 0.2012], ["Si", 0.3085, 0.9917, 0.4138], ["Si", 0.7009, 0.7824, 0.5539], ["O", 0.4303, 0.6258, 0.9596], ["Si", 0.1033, 0.5481, 0.0412], ["O", 0.0248, 0.4036, 0.6502], ["O", 0.2325, 0.2429, 0.3568], ["O", 0.9296, 0.7644, 0.0859], ["O", 0.1078, 0.4068, 0.3294], ["O", 0.3962, 0.217, 0.7473], ["O", 0.6995, 0.4299, 0.2068], ["O", 0.0147, 0.9611, 0.9435], ["O", 0.1958, 0.2705, 0.6841], ["O", 0.294, 0.1149, 0.1136], ["O", 0.2929, 0.934, 0.2873], ["O", 0.5206, 0.3759, 0.8443], ["O", 0.3859, 0.5546, 0.6858], ["O", 0.0589, 0.5383, 0.1725], ["Si", 0.9417, 0.8037, 0.2222], ["O", 0.5096, 0.5742, 0.3824], ["O", 0.7485, 0.3997, 0.8851], ["Tm", 0.3606, 0.9206, 0.9095], ["Tm", 0.728, 0.2219, 0.209], ["O", 0.5569, 0.1683, 0.8932], ["O", 0.5307, 0.8538, 0.876], ["O", 0.2147, 0.396, 0.522], ["O", 0.9273, 0.9794, 0.4312], ["O", 0.2101, 0.6386, 0.0421], ["O", 0.7136, 0.321, 0.3779], ["O", 0.6021, 0.4916, 0.0268], ["O", 0.068, 0.011, 0.7157], ["O", 0.8273, 0.1091, 0.2773], ["O", 0.5189, 0.9293, 0.572], ["O", 0.8519, 0.74, 0.3004], ["Si", 0.6317, 0.0106, 0.594], ["Si", 0.9272, 0.0355, 0.3105], ["O", 0.4015, 0.7566, 0.6389], ["O", 0.0643, 0.7727, 0.2739], ["O", 0.635, 0.0424, 0.7274], ["O", 0.3138, 0.7507, 0.8541], ["Si", 0.8895, 0.6528, 0.0074], ["O", 0.6831, 0.849, 0.0499], ["Si", 0.6829, 0.5356, 0.1297], ["Si", 0.3216, 0.6408, 0.614], ["Tm", 0.5526, 0.2155, 0.4283], ["Si", 0.0158, 0.426, 0.2362], ["O", 0.0491, 0.7924, 0.5702], ["O", 0.6964, 0.0112, 0.931], ["O", 0.0013, 0.5896, 0.9683], ["O", 0.3134, 0.895, 0.5032], ["Si", 0.9535, 0.5094, 0.6175], ["O", 0.33, 0.448, 0.3311], ["O", 0.4178, 0.0757, 0.3984], ["Tm", 0.961, 0.6942, 0.4286], ["Si", 0.1332, 0.1569, 0.4055], ["O", 0.3263, 0.815, 0.0586]]}, "run_times": ["r²SCAN and HSE06 on the channel's crystal in our DFT code (4 atoms): 11 s on 16 vCPUs (Intel Xeon).", "melt, quench and vibrations of the glass with PET-MAD, 6 runs (114 atoms): 1,681 to 2,098 s each on 4 vCPUs (AMD EPYC, Intel Xeon).", "r²SCAN relaxation of the glass in our DFT code, 6 runs (114 atoms): 259 to 914 s each on 16 vCPUs (AMD EPYC, Intel Xeon).", "levels of the glass in our DFT code, once with HSE06 and twice with dielectric-dependent PBE0, 6 runs (114 atoms): 216 to 539 s each on 16 vCPUs (AMD EPYC, Intel Xeon).", "melt and quench of the insulator on the channel with PET-MAD, 10 runs (291 atoms): 1,097 to 1,828 s each on 16 vCPUs (AMD EPYC, Intel Xeon).", "r²SCAN relaxation of the stack in our DFT code, 10 runs (381 atoms): 463 to 1,417 s each on 16 vCPUs (AMD EPYC, Intel Xeon)."]}